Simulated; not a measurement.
{"formula": "MgHgTe2", "space_group": "I-42d", "property": "point defect", "of": {"defect": "Mn on Mg's site"}, "method": {"name": "HSE06 supercell at one k-point, with the atoms held where r²SCAN+rVV10 left them after a search in PBEsol, and corrected for its size", "program": "VASP 6.6.1, with our DFT code for the band gap and the permittivities, and pydefect 0.10.1 for the correction", "known_error": "Twelve levels of V to Ni in five semiconductors, none an oxide or halide, lay 0.2 eV too near the valence band on average and up to 0.75."}, "notes": ["Charges from +3 to −3 were calculated, in a supercell of 48 atoms whose images lie 12.1 Å apart. There, at one mean-value k-point, away from Γ, VASP relaxed 32 defect structures with PBEsol, and then, with r²SCAN+rVV10, the best at each charge that the defect held. A relaxation stops, often at its first step in the second functional, once it is predicted to gain under 4 meV more in the first or 8 meV in the second, and that gain is counted. One that runs out of steps may have up to 50 meV left. The size correction (after Kumagai and Oba) uses a static permittivity of 12.3 to 13.8 by axis.", "Where Mn has a partly filled d or f shell, its levels are less sure, since its structures and spins come from semilocal functionals, and a hybrid too can misplace such a shell.", "Only the nearest neighbours are listed, so longer bonds may be left out.", "The remaining notes are on the crystal's structure and ground state.", "The gap in r²SCAN+rVV10 is typically 20 to 30% too narrow, by our tests.", "With spin–orbit coupling a gap in r²SCAN+rVV10 is usually too narrow, so it needn't be nearer the real one than the gap without."], "caution": "Some of these results are doubtful; see the notes after them.", "values": {"host_band_gap_eV": 1.63, "stable_charges": [0], "transition_levels": []}, "structure": {"cell": {"a": 6.464, "c": 13.029}, "sites": [["Mg", "4a", 0, 0, 0], ["Hg", "4b", 0, 0, 0.5], ["Te", "8d", 0.2431, 0.25, 0.125]], "relaxed_in": "r²SCAN+rVV10", "starting_structure": "a calculated one from the Alexandria database"}, "ground_state": {"method": "r²SCAN+rVV10", "program": "our DFT code", "energy_above_hull_meV_per_atom": 15, "magnetic_order": "none"}, "notes_on_the_results": {"notes": ["VASP then ran HSE06 on three of the defect's structures and on the perfect cell, with the atoms held. Those are the states that were stable in r²SCAN or might become so, with any other spin that lay lowest in PBEsol but that neither of the two could hold, and the hybrid hasn't tested any other charge. The valence-band top is the perfect cell's highest level, moved by r²SCAN's step from its k-point to the true top, and the gap of 1.6 eV is HSE06's by our DFT code. These values leave out spin–orbit coupling, which narrows the ground state's gap by 0.24 eV.", "The defect is neutral at every Fermi level, with no level found in the gap. No positive state was found to be stable in the gap (though the crossing (+1/0) lies only 0.16 eV inside the valence band). No negative state was found to be stable in the gap.", "Counting from the valence-band top, the study from r²SCAN+rVV10's energies, in the same gap, has (+1/0) at 0.04 eV.", "At a charge of 0, with five unpaired electrons and 98% of the atoms' spin on one Mn, it has 4 Te at 2.73 Å, where Mg had 4 Te at 2.78 Å.", "Another form of this crystal is 3 meV per atom lower, so this one may be unstable to a distortion that this supercell can't hold."]}, "run_times": {"this_property": ["Our DFT code, r²SCAN single point, 2 runs (8 atoms): 9 s (32 k-points) and 13 s (147 k-points) on 4 vCPUs (AMD EPYC).", "Our DFT code, r²SCAN single point with band energies, 3 runs (8 atoms): from 9 s (32 k-points, bands at 3 k-points) to 14 s (75 k-points, bands at 4 k-points) on 4 vCPUs (AMD EPYC), summing to 36 s.", "Our DFT code, HSE06 single point (8 atoms, 75 k-points): 50 s on 16 vCPUs (AMD EPYC).", "Our DFT code, r²SCAN DFPT Γ-point phonons, permittivity and Born charges with their ground state (8 atoms, 75 k-points, further k-points of its own for the field's response): 32 s on 16 vCPUs (AMD EPYC).", "pydefect, finite-size charge corrections, 36 runs: 2 to 4 s each on 4 vCPUs (AMD EPYC), summing to 88 s.", "Its runs, timed or not, include those on the perfect crystal, and the semilocal search for the defect's structures."]}}